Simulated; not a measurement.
{"formula": "TlCuZrS3", "space_group": "Cmcm", "property": "infrared spectrum", "method": {"name": "r²SCAN, from the harmonic vibrations at Γ and the Born charges", "program": "dft", "known_error": "In our tests of r²SCAN on 200 measured infrared and Raman lines of 41 crystals, half of the frequencies were within 1.6% and nine in ten within 7%, soft ones worst, but no intensity was compared with a measurement."}, "notes": ["By symmetry, the optical modes are 5Ag + 4B1g + B2g + 5B3g, seen in Raman spectra alone; 6B1u + 6B2u + 4B3u, seen in infrared spectra alone; and 2Au, seen in neither.", "Only a few kinds of bond are examined in naming a mode's motion, so it may also stretch others.", "The lines are at their harmonic, transverse frequencies. Stability away from Γ wasn't calculated. Intensities are areas, averaged over directions and for a mole of the formula as it's written. A relative one has the largest as 100, and is null where symmetry forbids the line. Brackets give the direction of the field that is absorbed. Only the main shares of the kinetic energy are given.", "The values leave out spin–orbit coupling.", "The remaining notes are on the crystal's structure and ground state.", "r²SCAN puts Cu's and Ag's filled d levels too high, so such a compound's gap is typically 0.6 to 1.1 eV too narrow, and can close."], "values": {"infrared_active_lines": 16, "strongest_line_cm-1": 146, "its_intensity_km_per_mol": 1485, "total_intensity_km_per_mol": 3890, "highest_polar_longitudinal_frequency_cm-1": 331, "lines": [{"frequency_cm-1": 30, "symmetry": "B1g", "relative_intensity": null, "raman_active": true, "kinetic_energy": "Tl 99%"}, {"frequency_cm-1": 33, "symmetry": "B1u (∥ c)", "relative_intensity": 0, "raman_active": false, "kinetic_energy": "Tl 53%, Zr 26%"}, {"frequency_cm-1": 40, "symmetry": "B3u (∥ a)", "relative_intensity": 0, "raman_active": false, "kinetic_energy": "Tl 54%, Zr 23%"}, {"frequency_cm-1": 41, "symmetry": "B3g", "relative_intensity": null, "raman_active": true, "kinetic_energy": "Tl 100%"}, {"frequency_cm-1": 42, "symmetry": "Ag", "relative_intensity": null, "raman_active": true, "kinetic_energy": "Tl 97%"}, {"frequency_cm-1": 60, "symmetry": "B2u (∥ b)", "relative_intensity": 8, "raman_active": false, "kinetic_energy": "Tl 54%, S 21%, Cu 16%"}, {"frequency_cm-1": 70, "symmetry": "Au", "relative_intensity": null, "raman_active": false, "kinetic_energy": "Zr 82%, S 18%"}, {"frequency_cm-1": 78, "symmetry": "B3u (∥ a)", "relative_intensity": 5, "raman_active": false, "kinetic_energy": "Cu 65%, Zr 27%"}, {"frequency_cm-1": 80, "symmetry": "B1u (∥ c)", "relative_intensity": 33, "raman_active": false, "kinetic_energy": "Zr 54%, S 28%, Cu 16%"}, {"frequency_cm-1": 83, "symmetry": "B1g", "relative_intensity": null, "raman_active": true, "kinetic_energy": "Cu 87%"}, {"frequency_cm-1": 85, "symmetry": "Ag", "relative_intensity": null, "raman_active": true, "kinetic_energy": "Cu 69%, S 28%"}, {"frequency_cm-1": 95, "symmetry": "B1u (∥ c)", "relative_intensity": 13, "raman_active": false, "kinetic_energy": "Zr 48%, S 33%, Cu 19%"}, {"frequency_cm-1": 114, "symmetry": "B2u (∥ b)", "relative_intensity": 0, "raman_active": false, "kinetic_energy": "Cu 48%, Zr 29%, S 22%"}, {"frequency_cm-1": 119, "symmetry": "B3g", "relative_intensity": null, "raman_active": true, "kinetic_energy": "Cu 76%, S 24%"}, {"frequency_cm-1": 146, "symmetry": "B3u (∥ a)", "relative_intensity": 100, "raman_active": false, "kinetic_energy": "S 68%, Zr 29%"}, {"frequency_cm-1": 148, "symmetry": "Au", "relative_intensity": null, "raman_active": false, "kinetic_energy": "S 82%, Zr 18%"}, {"frequency_cm-1": 177, "symmetry": "B2u (∥ b)", "relative_intensity": 0, "raman_active": false, "kinetic_energy": "Zr 78%, S 17%"}, {"frequency_cm-1": 208, "symmetry": "B1u (∥ c)", "relative_intensity": 64, "raman_active": false, "kinetic_energy": "S 60%, Cu 30%"}, {"frequency_cm-1": 220, "symmetry": "B1g", "relative_intensity": null, "raman_active": true, "kinetic_energy": "S 97%"}, {"frequency_cm-1": 225, "symmetry": "B2g", "relative_intensity": null, "raman_active": true, "kinetic_energy": "S 100%"}, {"frequency_cm-1": 239, "symmetry": "Ag", "relative_intensity": null, "raman_active": true, "kinetic_energy": "S 72%, Cu 28%", "motion": "stretches Cu–S"}, {"frequency_cm-1": 248, "symmetry": "B3g", "relative_intensity": null, "raman_active": true, "kinetic_energy": "S 91%"}, {"frequency_cm-1": 253, "symmetry": "B1g", "relative_intensity": null, "raman_active": true, "kinetic_energy": "S 90%", "motion": "stretches Cu–S"}, {"frequency_cm-1": 253, "symmetry": "B3u (∥ a)", "relative_intensity": 0, "raman_active": false, "kinetic_energy": "S 88%", "motion": "stretches Cu–S"}, {"frequency_cm-1": 261, "symmetry": "B1u (∥ c)", "relative_intensity": 0, "raman_active": false, "kinetic_energy": "S 64%, Zr 36%"}, {"frequency_cm-1": 270, "symmetry": "B2u (∥ b)", "relative_intensity": 11, "raman_active": false, "kinetic_energy": "S 79%", "motion": "stretches Cu–S"}, {"frequency_cm-1": 271, "symmetry": "Ag", "relative_intensity": null, "raman_active": true, "kinetic_energy": "S 100%"}, {"frequency_cm-1": 277, "symmetry": "B2u (∥ b)", "relative_intensity": 3, "raman_active": false, "kinetic_energy": "S 63%, Zr 33%"}, {"frequency_cm-1": 293, "symmetry": "B3g", "relative_intensity": null, "raman_active": true, "kinetic_energy": "S 87%", "motion": "stretches Cu–S"}, {"frequency_cm-1": 298, "symmetry": "B2u (∥ b)", "relative_intensity": 15, "raman_active": false, "kinetic_energy": "S 78%, Zr 17%", "motion": "stretches Cu–S"}, {"frequency_cm-1": 309, "symmetry": "B1u (∥ c)", "relative_intensity": 5, "raman_active": false, "kinetic_energy": "S 81%", "motion": "stretches Cu–S"}, {"frequency_cm-1": 318, "symmetry": "Ag", "relative_intensity": null, "raman_active": true, "kinetic_energy": "S 99%"}, {"frequency_cm-1": 341, "symmetry": "B3g", "relative_intensity": null, "raman_active": true, "kinetic_energy": "S 99%"}]}, "structure": {"cell": {"a": 3.732, "b": 14.228, "c": 9.809}, "sites": [["Tl", "4c", 0, 0.2567, 0.25], ["Cu", "4c", 0, 0.5375, 0.25], ["Zr", "4a", 0, 0, 0], ["S", "4c", 0, 0.9394, 0.25], ["S", "8f", 0, 0.3787, 0.5519]], "relaxed_in": "r²SCAN", "starting_structure": "a calculated one from the Materials Project"}, "ground_state": {"method": "r²SCAN", "program": "dft", "energy_above_hull_meV_per_atom": 0, "magnetic_order": "none"}, "notes_on_the_results": {"notes": ["The Born charges, as means over directions and each element's atoms, are 2.31 for Tl, −0.06 for Cu, 6.08 for Zr and −2.77 for S. A line's dipole needn't follow from the mean Born charges, since their principal values run from 1.83 to 3.22 for Tl, from −0.48 to 0.28 for Cu, from 2.93 to 7.88 for Zr and from −4.92 to −1.52 for S."]}, "run_times": {"this_property": ["r²SCAN DFPT Γ-point phonons, permittivity and Born charges with their ground state (12 atoms, 120 k-points, 810-point k-mesh for the density and further k-points of its own for the field's response): 2.5 min on 16 vCPUs (AMD EPYC)."]}}